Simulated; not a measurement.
{"formula": "Ti2Ir3Pt3", "space_group": "Pmmm", "property": "relaxed structure and formation energy", "method": {"name": "r²SCAN", "program": "our DFT code", "known_error": "On alloys and other crystals with few anions or none in our tests, it missed measured formation enthalpies by 0.05 eV per atom and volumes by 1.5% on average. Its competing phases and elements may have used any of our builds. Put on one zero, their energies agreed within 0.13 meV per atom in nine of ten, but about one magnetic run in fifty ended in another state."}, "notes": ["A learned potential took the relaxation's first steps, and DFT finished it. No distortion of lower symmetry was looked for, except any that an order of spins or orbitals brings, so the crystal may be unstable against one.", "The values with spin–orbit coupling rest on a further run, with no atom moved. All the others leave it out. In our tests on six compounds, our DFT code and VASP differed by 0.01 eV per atom on average in the coupling's effect on the formation energy.", "The hull is built from a list of measured and predicted phases of these elements, in the same method. Most of those were relaxed by a learned potential and then loosely by DFT, which in a few left the potential's cell as it was.", "In our tests the cohesive energies of 22 transition metals missed by 0.4 eV per atom on average, and a compound carries its elements' errors in proportion.", "The states at the Fermi level are averaged over about 0.1 eV.", "A label such as Ir1 counts that element's sites, in the structure's order.", "The formation energy is relative to ω-Ti (lower in r²SCAN than its usual form), fcc Ir and fcc Pt.", "Our list of phases has no other structure of this formula, so none was compared."], "values": {"formation_energy_eV_per_atom": -0.855, "energy_above_hull_meV_per_atom": 3, "cohesive_energy_eV_per_atom": 6.83, "band_gap_eV": 0.0, "states_at_fermi_level_per_eV_per_atom": 0.43, "unenhanced_sommerfeld_coefficient_mJ_per_K2_per_mol_of_atoms": 1.01, "density_g_per_cm3": 17.9, "volume_Å3_per_atom": 14.59, "magnetic_order": "none", "formation_energy_with_spin_orbit_eV_per_atom": -0.844, "band_gap_with_spin_orbit_eV": 0.0, "states_at_fermi_level_with_spin_orbit_per_eV_per_atom": 0.43, "dimensions_of_bonding": 3, "is_polar": false, "nearest_neighbours_Å": {"Ti–Ir": 2.7, "Ir–Pt": 2.72, "Pt–Pt": 2.74}, "neighbours": {"Ti": "6 Ir (2 at 2.70, 2 at 2.72 and 2 at 2.75 Å) and 6 Pt (4 at 2.76 and 2 at 2.77 Å) [cuboctahedron]", "Ir1": "4 Ti at 2.70 Å, 4 Pt at 2.73 Å and 4 Ir at 2.76 Å [cuboctahedron]", "Ir2": "4 Ti at 2.75 Å and 8 Pt (4 at 2.75 and 4 at 2.76 Å) [cuboctahedron]", "Ir3": "4 Pt at 2.72 Å, 4 Ti at 2.72 Å and 4 Ir at 2.76 Å [cuboctahedron]", "Pt1": "4 Pt at 2.74 Å, 4 Ir at 2.76 Å and 4 Ti at 2.77 Å [cuboctahedron]", "Pt2": "6 Ir (2 at 2.72, 2 at 2.73 and 2 at 2.75 Å), 2 Pt at 2.74 Å and 4 Ti at 2.76 Å [cuboctahedron]"}, "shortest_distances_of_other_pairs_Å": {"Ti–Ti": 3.76}, "lowest_mixture_of_other_formulas": [{"formula": "Ti2Ir5Pt", "space_group": "Pbam", "share_of_atoms": 0.6, "formation_energy_eV_per_atom": -0.819, "structure_is_by_analogy": true}, {"formula": "TiPt3", "space_group": "P6_3/mmc", "share_of_atoms": 0.4, "formation_energy_eV_per_atom": -0.919, "structure_is_from": "the Materials Project"}], "energy_above_that_mixture_meV_per_atom": 3}, "structure": {"cell": {"a": 3.878, "b": 3.925, "c": 7.668}, "sites": [["Ti", "2q", 0, 0, 0.2452], ["Ir", "1b", 0.5, 0, 0], ["Ir", "1d", 0.5, 0, 0.5], ["Ir", "1e", 0, 0.5, 0], ["Pt", "1g", 0, 0.5, 0.5], ["Pt", "2t", 0.5, 0.5, 0.2483]], "relaxed_in": "r²SCAN", "before_relaxation": {"source": "a calculated one from the Alexandria database", "space_group": "Pmmm", "cell": {"a": 3.906, "b": 3.946, "c": 7.73}, "sites": [["Ti", "2q", 0, 0, 0.2453], ["Ir", "1b", 0.5, 0, 0], ["Ir", "1d", 0.5, 0, 0.5], ["Ir", "1e", 0, 0.5, 0], ["Pt", "1g", 0, 0.5, 0.5], ["Pt", "2t", 0.5, 0.5, 0.2483]]}}, "notes_on_the_results": {"notes": ["No lower state came from starting with parallel or opposed spins."]}, "run_times": {"relaxation_and_ground_state": ["The learned potential PET-MAD, first guess at the structure, which DFT may not use (8 atoms): 9 s on 4 vCPUs (AMD EPYC).", "Our DFT code, r²SCAN single point, 11 runs (8 atoms): from 9 s (294 k-points, light settings) to 20 s (800 k-points) on 4 vCPUs (AMD EPYC), summing to 2.5 min.", "Our DFT code, r²SCAN single point, 2 runs (16 atoms, spin-polarised, light settings): 15 s (160 k-points) and 18 s (150 k-points) on 16 vCPUs (AMD EPYC).", "Our DFT code, r²SCAN relaxation, 2 runs (8 atoms): 10 s (320 k-points, 5 steps) and 15 s (800 k-points, 4 steps) on 16 vCPUs (AMD EPYC).", "Our DFT code, r²SCAN single point with band energies (8 atoms, 392 k-points, bands at 330 k-points): 9 s on 16 vCPUs (AMD EPYC).", "Our DFT code, r²SCAN single point with density of states (8 atoms, 160 k-points, 1,280-point k-mesh for the density of states): 23 s on 4 vCPUs (AMD EPYC).", "Our DFT code, r²SCAN+SOC single point with density of states (8 atoms, 160 k-points, 1,280-point k-mesh for the density of states): 37 s on 16 vCPUs (Intel Xeon).", "Together these used 40 vCPU-minutes."]}}